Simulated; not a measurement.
{"formula": "PdSe2", "space_group": "P2_1/c", "property": "point defect", "of": {"defect": "Pd vacancy"}, "method": {"name": "r²SCAN+rVV10 supercell at one k-point, searched from several starting structures in PBEsol, corrected for its size, and set against HSE06's band edges", "program": "VASP 6.6.1, with our DFT code for the band edges and the permittivity, and pydefect 0.10.1 for the correction"}, "notes": ["Charges from +2 to −2 were calculated, in a supercell of 48 atoms whose images lie 10.1 Å apart. There, at one mean-value k-point, away from Γ, VASP relaxed 18 defect structures with PBEsol, and then, with r²SCAN+rVV10, the best at each charge that the defect held. A relaxation stops, often at its first step in the second functional, once it is predicted to gain under 4 meV more in the first or 8 meV in the second, and that gain is counted. One that runs out of steps may have up to 50 meV left. The size correction (after Kumagai and Oba) uses a static permittivity of 9.0 to 18.1 by axis.", "This method has missed carriers that trap themselves on low-spin Co in its oxides, so it may miss one on Pd here, and a level near a band edge may in truth be deeper.", "Two or more of the vacancy's holes can bond the anions around it in many ways, and the search began from few of those. In our tests on cations' vacancies a wider one lowered some states by over 1 eV, and changed the stable charges of 25 of 38, mostly by adding a positive one low in the gap. So at the charges that hold that many holes the energy may be too high, and a stable charge or a level may be missing or wrong."], "caution": "Some of these results are doubtful; see the notes after them.", "structure": {"cell": {"a": 4.176, "b": 5.723, "c": 5.88, "beta": 110.62}, "sites": [["Pd", "2a", 0, 0, 0], ["Se", "4e", 0.191, 0.1098, 0.6658]], "relaxed_in": "r²SCAN+rVV10", "starting_structure": "a calculated one from the Alexandria database"}, "values": {"host_band_gap_eV": 1.04, "stable_charges": [0, -1, -2], "further_charges_may_be_stable": true, "transition_levels": [{"charges": "0/-1", "above_valence_band_eV": null, "below_conduction_band_eV": null}, {"charges": "-1/-2", "above_valence_band_eV": null, "below_conduction_band_eV": null}], "formation_energy_with_fermi_level_at_valence_band_top_eV": {"0": null, "-1": null, "-2": 2.35}, "formation_energy_with_fermi_level_in_mid_gap_eV": 1.31, "growth_for_these_energies": {"favours_the_defect": "most", "chemical_potentials_from_elements_at_0_K_eV": {"Pd": -0.94}, "in_equilibrium_with": ["elemental Se"]}, "opposite_growth": {"chemical_potentials_from_elements_at_0_K_eV": {"Pd": -0.57}, "in_equilibrium_with": ["solid PdSe from the Materials Project"], "adds_to_formation_energy_eV": 0.37}, "unpaired_electrons": {"-1": 1, "-2": 0}}, "ground_state": {"method": "r²SCAN+rVV10", "program": "our DFT code", "energy_above_hull_meV_per_atom": 10, "magnetic_order": "none"}, "notes_on_the_results": {"notes": ["Aligned by the mean electrostatic potential, HSE06's valence-band top lies 0.43 eV below r²SCAN+rVV10's, and its conduction-band bottom 0.19 eV above r²SCAN+rVV10's, whose gap is 0.42 eV with the supercell's settings. Unless it is said below, a deep level stays put while those edges move, so its depth changes by that edge's shift.", "The level (0/−1) isn't given: a further hole may well be held like the one before it, but this method can't show how deeply. It isn't known whether the defect can turn positive. At a charge of −1 the hole has a wide orbital made of the band's own states, so that hole's energy is counted from the valence-band top, and moves with it from r²SCAN to HSE06. It isn't clear whether one of its orbitals shifts with a band edge from r²SCAN to HSE06, which leaves its level (−1/−2) unsettled.", "At a charge of −1, with one unpaired electron and 51% of the atoms' spin on four Se, its 4 nearest Se (at first 2.45 Å away) move by under 0.05 Å on average. At a charge of −2, its 4 nearest Se (at first 2.45 Å away) move by up to 0.3 Å outwards and 0.1 Å inwards.", "At a charge of −1 the defect can capture an electron from the conduction-band bottom, which frees 0.75 eV. Its luminescence isn't settled, since its level (−1/−2) turns on whether one of its orbitals moves with a band edge, which is in doubt, so these numbers are only for information. The atoms then move, by 4.2 amu^½ Å in mass-weighted distance, and give 0.07 eV to phonons, so the emission peaks at 0.68 eV. They relax too little within the cell for the phonons' energy to be told from noise, but by a classical estimate the band is 0.14 eV wide at half its height at 300 K. As it came, that energy is 12 meV, for a Huang–Rhys factor of 5.8, which is only for information. The two states' parabolas cross 1.6 eV up, which is the classical barrier to capture without light. Any error in HSE06's gap passes into these energies.", "These further numbers aren't settled. By r²SCAN+rVV10's own states, at +2, +1, 0, −1 and −2, (0/−1) lies 0.04 eV inside the valence band. A carrier in a wide orbital is counted from its band edge there, and moves with it from r²SCAN to HSE06. The energy of so spread a hole depends on the cell. At its one k-point, the perfect crystal's highest filled level lies 0.25 eV below the valence-band top.", "These numbers aren't settled, and are only for information. With the Fermi level at the valence-band top, the formation energy came out at 2.36 eV at a charge of +1, 2.01 eV or less at 0 and 2.06 eV at −1. A bound isn't a run's energy, but that of the next charge with a weakly bound carrier added. Counted from the valence-band top, the runs put the level (−1/−2) at 0.29 eV.", "With the Fermi level at the valence-band top, the formation energy is 2.88 eV at a charge of +2. By these runs that charge is never stable, and in a larger cell the defect may not keep it.", "The remaining notes are on the crystal's structure and ground state.", "The crystal lies 10 meV per atom above another structure of this formula, one built by analogy with a form of PtSe₂, in space group P-3m1.", "In r²SCAN+rVV10, a gap as narrow as this crystal's is often half the real one, or less."], "on_the_method": {"known_error": "This sort of defect wasn't checked systematically, but donors' levels deeper than 0.1 eV were 0.4 eV from measured ones on average, and anion vacancies' 0.6 eV; formation energies were 0.5 eV off for Schottky and Frenkel pairs, nearly all in halides, and a like calculation of neutral oxygen vacancies was 0.8 eV off."}}, "run_times": {"this_property": ["Our DFT code, r²SCAN single point, 2 runs (6 atoms): 7 s (72 k-points) and 16 s (320 k-points) on 4 vCPUs (AMD EPYC).", "Our DFT code, r²SCAN single point with band energies (6 atoms, 162 k-points, bands at 277 k-points): 10 s on 16 vCPUs (AMD EPYC).", "Our DFT code, r²SCAN single point with band energies, 2 runs (6 atoms, 162 k-points): 10 s (bands at 15 k-points) and 12 s (bands at 44 k-points) on 4 vCPUs (AMD EPYC).", "Our DFT code, HSE06 single point with band energies (6 atoms, 126 k-points, bands at 8 k-points): 2.4 min on 16 vCPUs (Intel Xeon).", "Our DFT code, r²SCAN single point with band energies (6 atoms, 160 k-points, bands at 4 k-points): 16 s on 4 vCPUs (Intel Xeon).", "Our DFT code, r²SCAN DFPT Γ-point phonons, permittivity and Born charges with their ground state (6 atoms, 320 k-points, further k-points of its own for the field's response): 1.8 min on 16 vCPUs (Intel Xeon).", "pydefect, finite-size charge corrections, 21 runs: 2 s each on 4 vCPUs, summing to 42 s.", "Its runs, timed or not, include those on the perfect crystal, and any on an element, but not those behind its hull of competing phases."]}}